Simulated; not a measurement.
{"formula": "C12H22CoO6", "space_group": "P-1", "property": "refractive index and optical absorption", "method": {"name": "r²SCAN+rVV10 by independent particles, moved to HSE06's gap, without excitons, local fields, phonons or spin–orbit coupling", "program": "dft", "known_error": "We have no test on magnets, and in our tests on 54 other crystals with direct gaps over 1.2 eV, it missed the refractive index measured below the gap by 3% on average."}, "notes": ["The onsets share the error of HSE06's gap. In our tests on 44 magnetic insulators of 3d metals, HSE06 missed the measured gap, mostly an edge of absorption, by 0.7 eV on average, and was usually too wide.", "Coordinates of k are in the reciprocal axes of the conventional cell.", "The remaining notes are on the crystal's structure and ground state.", "Without a U, the gap in r²SCAN+rVV10 of a compound with moments on an open d shell can be several times too narrow.", "r²SCAN+rVV10 can choose the wrong magnetic order, or give one to a crystal that really has none."], "caution": "Some of these results are doubtful; see the notes after them.", "structure": {"cell": {"a": 5.243, "b": 7.706, "c": 9.358, "alpha": 105.55, "beta": 91.51, "gamma": 106.12}, "sites": [["Co", "1a", 0, 0, 0], ["H", "2i", 0.0543, 0.7807, 0.2157], ["H", "2i", 0.1145, 0.7157, 0.4562], ["H", "2i", 0.2314, 0.4294, 0.4297], ["H", "2i", 0.4034, 0.8108, 0.2129], ["H", "2i", 0.4067, 0.8312, 0.5855], ["H", "2i", 0.2171, 0.5443, 0.7311], ["H", "2i", 0.3683, 0.4452, 0.845], ["H", "2i", 0.1667, 0.5866, 0.1225], ["H", "2i", 0.2303, 0.966, 0.5241], ["H", "2i", 0.3653, 0.8022, 0.9753], ["H", "2i", 0.4029, 0.3879, 0.6505], ["C", "2i", 0.0472, 0.8359, 0.6853], ["C", "2i", 0.1832, 0.3165, 0.3262], ["C", "2i", 0.2068, 0.7397, 0.1496], ["C", "2i", 0.2061, 0.8348, 0.5535], ["C", "2i", 0.3617, 0.3325, 0.2185], ["C", "2i", 0.3939, 0.4999, 0.7484], ["O", "2i", 0.1353, 0.977, 0.7988], ["O", "2i", 0.1926, 0.7953, 0.0165], ["O", "2i", 0.3376, 0.211, 0.0916]], "relaxed_in": "r²SCAN+rVV10", "starting_structure": "a measured one from the Crystallography Open Database"}, "values": {"refractive_index_at_long_wavelengths": 1.62, "electronic_permittivity": 2.61, "refractive_index_at_589_nm": 1.64, "refractive_index_at_589_nm_by_polarisation": {"at 36° from b": 1.5, "at 52° from c": 1.68, "at 43° from a": 1.73}, "birefringence_at_long_wavelengths": 0.206, "birefringence_at_589_nm": 0.231, "abbe_number": 34, "onset_of_direct_absorption_at_1_per_μm_eV": 4.29, "onset_above_band_gap_eV": 0.55, "onset_of_direct_absorption_at_10_per_μm_eV": 4.4, "direct_absorption_at_589_nm_per_μm": 0, "efficiency_of_an_ideal_solar_cell_0.5_μm_thick_by_direct_absorption_percent": 0.0}, "ground_state": {"method": "r²SCAN+rVV10", "program": "dft", "energy_above_hull_meV_per_atom": 140, "magnetic_order": "ferromagnetic", "kind_of_order_is_decided_in_this_method": false}, "notes_on_the_results": {"notes": ["Every transition is moved up by 2.09 eV, which makes the least direct gap 3.75 eV, as in HSE06. That is also its band gap.", "The transition across r²SCAN+rVV10's least direct gap, at the zone-boundary point k = (0, 0, 0.5), is forbidden or nearly so: its Kane energy 2|p|²/m is under 0.01 eV. The first transition at that point whose mean Kane energy is 1 eV or more lies 2.16 eV higher.", "Direct absorption that is under 1 per μm, but can still matter in a thick piece, begins at the least direct gap of 3.75 eV.", "Some polarisation reaches 1 per μm at 4.10 eV, but from 4.78 to 4.98 eV none does, and only at 5.32 eV do they all. The first polarisation lies at 25° from c and the last at 42° from c, 60° apart. In between, the strongest absorption falls back to 0.00 per μm, at 4.87 eV.", "Up to 11 eV, the mean ε₂, smoothed by 0.1 eV, has peaks of 0.69 at 4.5 eV, 4.2 at 5.9 eV, 1.0 at 7.9 eV and 1.9 at 8.8 eV.", "The shift exceeds the gap that it corrects, so the strength of the absorption near the edge is uncertain. Where that absorption is strong, the index is uncertain too, even at long wavelengths. In a magnet one shift for all transitions is crude, and those within an ion's own shell, which colour many such crystals, are missing.", "A weaker band lies below the main absorption, and the onset at 1 per μm may be either's.", "The remaining notes are on the crystal's structure and ground state.", "Its volume ends 12% smaller and its cell's b ends 10% shorter than in the measured structure from which it began. The calculation leaves out thermal and zero-point expansion.", "The magnetic order is undecided, since the lowest states are too close to rank with confidence."]}, "run_times": {"this_property": ["HSE06 single point with band energies (41 atoms, 24 k-points, bands at 4 k-points, spin-polarised): 64 s on 16 vCPUs (AMD EPYC).", "r²SCAN+rVV10 single point with independent-particle optics (41 atoms, 120 k-points, 159 bands, k·p interpolation between the k-points, spin-polarised): 1.8 min on 16 vCPUs (AMD EPYC).", "r²SCAN+rVV10 single point with independent-particle optics (41 atoms, 120 k-points, 1 k-point for the optics, 57 empty bands, spin-polarised): 95 s on 16 vCPUs (AMD EPYC).", "Together these used 71 vCPU-minutes."]}}